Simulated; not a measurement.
{"material": "amorphous SiO₂/largely crystalline HfO₂ with an oxide layer of 50% Ga and 50% Sn", "family": "dipole layers between amorphous silica and largely crystalline hafnia", "design": {"dopant": "Sn", "codopant": "Ga", "share": 50}, "added_cations_1e14_per_cm2": {"Ga": 3.63, "Sn": 3.63}, "method": "Learned potentials made this structure. NEP89 quenched the two films, and PET-MAD relaxed them, and then, with every mass set to 25 u, melted the middle of the stack at 5000 K, held it at 3200 K for 4.5 ps, cooled it to 1400 K in 9 ps and then to 100 K, and relaxed it. r²SCAN at 500 eV (PAW, Γ point, dipole correction) then relaxed it for up to 12 steps, towards 0.12 eV/Å. Atoms tagged 0 stayed where the potentials put them, and those tagged 2 moved as one body. The undoped stacks' and crystalline oxides' values were calculated beforehand in the DFT code, with the same PAW files. A threshold shift is the vacuum step of a blank, which is the same stack with a layer of HfO₂, less this stack's.", "check_against_measurements": "This method missed its check: for six elements, differences between mean shifts were 0.32 V off, where 0.25 was allowed and predicting no change gives 0.44. That supports a large change's direction, and not its size. The other quantities are unchecked. No measured shift was compared for Ga. No measured shift was compared for Sn.", "limits": "There is no silicon channel, gate metal or fixed charge, and the layer was put at the interface by hand. The potentials have no explicit long-range electrostatics. PET-MAD's energies favour large dipoles more than r²SCAN's do, so it probably exaggerates differences between layers. The slab's free faces can set its gap. The melt's height is fixed by an assumed volume for each oxide, which the added thickness mostly repeats.", "note": "This is one small glass. Its step scatters from glass to glass by 0.6 to 1.2 V, depending on the layer, so only the mean of many is a prediction. A state's shares are as the DFT code divides it among the atoms, and another division would give other shares.", "zero_of_the_shifts": "The blank only adds HfO₂ to HfO₂, which should shift nothing, yet its vacuum step lies 0.26 ± 0.05 V from that of the stack with no layer, for an unknown cause. So the zero of these shifts is unsure by about that much, and those from the blank were mostly more negative than the measured ones.", "threshold_shift_of_all_cells_V": {"mean": 0.035, "standard_error": 0.071, "cells": 122, "mean_from_the_stack_with_no_layer": 0.296}, "r2SCAN": {"vacuum_step_hafnia_less_silica_eV": -1.414, "slab_gap_eV": 3.574, "highest_filled_state_shares": {"O": 0.95, "Si": 0.01, "Hf": 0.03, "Sn": 0.01, "Ga": 0.0}, "lowest_empty_state_shares": {"O": 0.56, "Si": 0.03, "Hf": 0.08, "Sn": 0.22, "Ga": 0.11}, "threshold_shift_V": -0.212, "largest_force_left_eV_per_angstrom": 0.45, "dopants": {"Ga": {"effective_coordination_number": 4.08, "oxygen_bond_angstrom": 1.881, "share_of_its_oxygens_on_Si": 0.53, "share_of_its_oxygens_on_Hf": 0.59}, "Sn": {"effective_coordination_number": 5.34, "oxygen_bond_angstrom": 2.065, "share_of_its_oxygens_on_Si": 0.23, "share_of_its_oxygens_on_Hf": 0.77}}, "Si_O_Si_bridges": 41, "oxygens_on_one_Si": 14, "O_O_bonds": 0}, "structure_from_the_learned_potentials": {"cell_angstrom": [10.5, 10.5, 29.0], "elements": "O Si O O O O O O O O O O O Si Si Si O O Si Si O O O O Si Si O Si Si O Si O Si O O O O Si O Si Si O O O Si O O O O O Si O O O O O O O Si O Si O Si O O Si Si Si Si O O O O Hf O O O Hf O O O Hf O O Hf O O Hf Hf O O Hf O O O O Hf O O O O Hf Hf O Hf O Hf Hf O Hf O O O Hf O O Hf O O Hf O O O Hf Hf O Hf O O O O Hf Hf O O Hf O O O O O Hf O O O O O O Sn O O Ga O O Sn O O Sn O Ga O Sn Ga O Ga O", "tags": "1001100011101111001100100000111001101100011111010110100111100001110011001211212221112211222111111221212222212112122211212211211122122112211122211111111111111111111111", "positions_angstrom": [[5.833, 6.046, 15.277], [8.002, 7.991, 6.047], [7.133, 3.147, 7.418], [7.871, 6.562, 9.509], [1.612, 7.053, 12.788], [8.863, 3.274, 5.51], [6.727, 7.056, 5.661], [1.797, 2.548, 8.497], [2.932, 4.491, 13.203], [8.127, 8.629, 15.444], [9.537, 6.335, 15.428], [3.029, 1.208, 6.583], [0.708, 9.365, 11.639], [8.819, 7.465, 14.55], [10.393, 3.099, 11.972], [1.966, 6.653, 16.439], [7.755, 9.486, 5.386], [6.931, 1.698, 5.162], [6.754, 5.538, 14.058], [5.123, 0.846, 11.75], [6.109, 5.636, 7.794], [7.339, 0.576, 7.522], [0.015, 2.941, 10.372], [2.779, 5.827, 8.399], [5.842, 5.8, 6.206], [6.678, 1.872, 8.289], [9.803, 2.257, 7.966], [6.895, 0.259, 5.963], [4.607, 9.042, 9.517], [7.808, 4.316, 14.612], [1.85, 5.488, 12.363], [10.271, 7.116, 8.178], [10.006, 3.238, 6.648], [4.544, 2.348, 11.5], [5.905, 5.01, 12.792], [5.298, 10.439, 5.965], [5.025, 5.87, 10.025], [7.957, 1.62, 11.23], [10.113, 4.796, 7.094], [2.876, 5.554, 6.799], [8.895, 7.682, 8.837], [7.285, 2.021, 9.801], [8.712, 2.792, 12.2], [9.858, 8.193, 13.533], [0.835, 8.48, 13.006], [4.188, 10.01, 15.77], [8.03, 8.326, 7.632], [7.708, 6.759, 13.585], [1.516, 6.285, 6.214], [4.994, 10.268, 10.523], [10.189, 9.981, 10.548], [4.183, 9.732, 8.131], [6.747, 1.105, 12.172], [0.881, 2.665, 5.998], [4.234, 6.1, 6.076], [9.368, 8.768, 9.902], [2.077, 9.448, 18.176], [3.449, 7.966, 9.969], [3.451, 6.324, 9.807], [3.01, 3.944, 6.606], [10.464, 6.344, 6.755], [6.355, 4.455, 5.391], [4.367, 0.51, 7.169], [0.732, 1.991, 12.729], [0.505, 0.43, 9.507], [6.263, 6.525, 9.157], [2.219, 2.569, 6.917], [7.271, 3.165, 5.806], [0.413, 2.008, 9.122], [5.894, 8.116, 9.182], [9.401, 7.14, 5.748], [5.075, 1.674, 8.071], [5.969, 8.613, 17.436], [9.099, 10.068, 23.411], [4.482, 0.125, 13.02], [4.292, 9.843, 19.83], [5.599, 8.605, 22.017], [8.948, 5.949, 19.551], [2.099, 0.828, 21.831], [2.1, 3.353, 22.019], [7.35, 0.862, 23.786], [7.79, 2.209, 14.563], [6.99, 1.074, 17.993], [0.118, 4.788, 19.854], [7.348, 7.486, 22.307], [3.848, 6.112, 23.778], [6.684, 0.677, 15.28], [10.275, 1.75, 16.98], [2.1, 10.07, 23.412], [3.85, 8.92, 23.838], [9.097, 0.822, 21.828], [7.382, 9.9, 16.72], [9.434, 2.158, 18.813], [4.1, 1.102, 18.018], [1.626, 1.959, 18.465], [7.134, 7.148, 20.214], [2.381, 9.468, 16.146], [3.85, 0.862, 23.782], [2.1, 8.603, 22.02], [0.942, 7.948, 16.494], [5.6, 6.079, 21.826], [3.476, 2.978, 18.294], [3.849, 2.237, 22.311], [9.099, 3.348, 22.022], [5.6, 4.821, 23.407], [7.346, 3.672, 23.837], [3.848, 7.488, 22.309], [7.617, 3.138, 18.459], [7.348, 8.92, 23.834], [5.545, 0.978, 19.544], [5.551, 3.29, 18.738], [0.351, 3.669, 23.837], [3.472, 4.51, 19.72], [5.6, 10.071, 23.411], [9.101, 8.599, 22.019], [0.347, 6.11, 23.787], [8.733, 0.437, 19.657], [4.082, 7.118, 20.202], [9.103, 6.072, 21.826], [2.418, 0.406, 19.575], [2.094, 6.076, 21.828], [3.85, 3.671, 23.837], [1.152, 0.565, 16.112], [1.797, 5.711, 19.794], [0.349, 7.483, 22.312], [0.583, 7.398, 20.095], [5.427, 5.229, 19.86], [1.746, 5.719, 15.171], [0.35, 8.919, 23.838], [7.349, 6.113, 23.778], [7.003, 9.835, 19.783], [2.099, 4.82, 23.41], [7.348, 2.235, 22.312], [9.274, 10.283, 17.609], [5.526, 2.739, 14.22], [0.35, 2.234, 22.311], [5.599, 3.354, 22.016], [9.076, 7.578, 18.375], [3.767, 1.917, 20.277], [0.225, 10.256, 19.806], [5.602, 0.828, 21.83], [9.1, 4.82, 23.411], [0.347, 0.86, 23.782], [7.354, 1.952, 20.261], [2.667, 1.916, 14.506], [0.319, 3.484, 15.94], [1.869, 5.926, 17.845], [8.366, 2.691, 16.454], [2.192, 3.801, 15.083], [9.051, 0.458, 11.154], [3.396, 7.495, 16.286], [5.204, 7.042, 16.607], [5.468, 6.206, 18.198], [2.536, 5.582, 10.908], [0.19, 8.654, 18.458], [0.438, 4.611, 12.372], [9.56, 1.25, 14.767], [5.617, 8.303, 19.482], [1.562, 9.546, 14.056], [0.905, 0.907, 14.194], [8.662, 4.826, 17.782], [4.603, 1.072, 14.739], [9.2, 4.68, 16.018], [3.491, 3.763, 16.519], [4.706, 3.671, 12.76], [7.412, 4.603, 19.922]]}, "structure_after_r2SCAN": {"cell_angstrom": [10.5, 10.5, 29.0], "elements": "O Si O O O O O O O O O O O Si Si Si O O Si Si O O O O Si Si O Si Si O Si O Si O O O O Si O Si Si O O O Si O O O O O Si O O O O O O O Si O Si O Si O O Si Si Si Si O O O O Hf O O O Hf O O O Hf O O Hf O O Hf Hf O O Hf O O O O Hf O O O O Hf Hf O Hf O Hf Hf O Hf O O O Hf O O Hf O O Hf O O O Hf Hf O Hf O O O O Hf Hf O O Hf O O O O O Hf O O O O O O Sn O O Ga O O Sn O O Sn O Ga O Sn Ga O Ga O", "tags": "1001100011101111001100100000111001101100011111010110100111100001110011001211212221112211222111111221212222212112122211212211211122122112211122211111111111111111111111", "positions_angstrom": [[5.265, 5.777, 15.188], [8.002, 7.991, 6.047], [7.133, 3.147, 7.418], [7.878, 6.546, 9.503], [1.417, 7.072, 12.819], [8.863, 3.274, 5.51], [6.727, 7.056, 5.661], [1.797, 2.548, 8.497], [2.505, 4.352, 13.179], [7.58, 8.322, 15.319], [8.928, 6.025, 15.489], [3.029, 1.208, 6.583], [0.352, 9.335, 11.757], [8.344, 7.15, 14.498], [10.123, 3.343, 11.934], [1.112, 6.411, 16.266], [7.755, 9.486, 5.386], [6.931, 1.698, 5.162], [6.245, 5.236, 14.025], [4.936, 0.787, 11.702], [6.109, 5.636, 7.794], [7.339, 0.576, 7.522], [0.154, 2.826, 10.498], [2.779, 5.827, 8.399], [5.842, 5.8, 6.206], [6.678, 1.872, 8.289], [9.803, 2.257, 7.966], [6.895, 0.259, 5.963], [4.623, 9.021, 9.493], [7.203, 3.956, 14.625], [1.655, 5.532, 12.318], [10.271, 7.116, 8.178], [10.006, 3.238, 6.648], [4.194, 2.199, 11.454], [5.456, 4.7, 12.738], [5.298, 10.439, 5.965], [5.02, 5.868, 10.021], [7.788, 1.71, 11.251], [10.113, 4.796, 7.094], [2.876, 5.554, 6.799], [8.895, 7.682, 8.837], [7.152, 2.015, 9.807], [8.5, 3.037, 11.896], [9.463, 7.799, 13.49], [0.412, 8.334, 13.056], [3.515, 9.575, 15.544], [8.03, 8.326, 7.632], [7.261, 6.399, 13.534], [1.516, 6.285, 6.214], [5.074, 10.247, 10.463], [9.993, 10.026, 10.585], [4.183, 9.732, 8.131], [6.539, 1.247, 12.223], [0.881, 2.665, 5.998], [4.234, 6.1, 6.076], [9.223, 8.824, 9.881], [1.168, 8.955, 18.213], [3.455, 7.97, 9.957], [3.449, 6.326, 9.819], [3.01, 3.944, 6.606], [10.464, 6.344, 6.755], [6.355, 4.455, 5.391], [4.367, 0.51, 7.169], [0.199, 2.563, 13.26], [0.402, 0.415, 9.565], [6.264, 6.512, 9.158], [2.219, 2.569, 6.917], [7.271, 3.165, 5.806], [0.414, 1.994, 9.143], [5.899, 8.097, 9.146], [9.401, 7.14, 5.748], [5.075, 1.674, 8.071], [5.161, 8.19, 17.315], [8.101, 9.563, 23.29], [4.247, -0.085, 12.843], [3.342, 9.344, 19.73], [4.601, 8.1, 21.897], [8.012, 5.518, 19.41], [1.101, 0.323, 21.71], [1.102, 2.848, 21.898], [6.352, 0.357, 23.666], [7.104, 1.818, 14.539], [6.07, 0.558, 17.9], [-0.804, 4.363, 19.669], [6.35, 6.981, 22.186], [2.85, 5.608, 23.658], [5.995, 0.253, 15.168], [9.549, 1.469, 17.172], [1.102, 9.565, 23.291], [2.852, 8.415, 23.718], [8.099, 0.317, 21.707], [6.612, 9.45, 16.587], [8.47, 1.725, 18.91], [2.986, 0.522, 17.842], [0.659, 1.583, 18.545], [6.154, 6.657, 20.089], [1.728, 9.299, 16.25], [2.852, 0.357, 23.662], [1.102, 8.098, 21.899], [0.195, 7.794, 16.268], [4.602, 5.574, 21.705], [2.553, 2.504, 18.15], [2.851, 1.732, 22.191], [8.101, 2.843, 21.902], [4.601, 4.317, 23.287], [6.348, 3.167, 23.717], [2.85, 6.984, 22.188], [6.687, 2.647, 18.342], [6.35, 8.415, 23.713], [4.589, 0.453, 19.417], [4.592, 2.786, 18.55], [-0.648, 3.164, 23.717], [2.492, 4.064, 19.515], [4.602, 9.566, 23.29], [8.103, 8.094, 21.899], [-0.652, 5.605, 23.667], [7.771, -0.055, 19.597], [3.104, 6.641, 20.076], [8.105, 5.567, 21.706], [1.443, -0.073, 19.565], [1.096, 5.572, 21.708], [2.852, 3.167, 23.716], [0.334, 0.322, 16.156], [0.856, 5.324, 19.62], [-0.649, 6.978, 22.192], [-0.464, 6.937, 19.995], [4.468, 4.766, 19.714], [0.996, 5.412, 15.018], [-0.648, 8.414, 23.718], [6.351, 5.608, 23.658], [6.034, 9.344, 19.732], [1.101, 4.316, 23.29], [6.35, 1.73, 22.192], [8.434, 9.887, 17.558], [4.853, 2.427, 14.27], [-0.648, 1.729, 22.191], [4.601, 2.849, 21.896], [8.136, 7.163, 18.222], [2.838, 1.431, 20.142], [-0.715, 9.8, 19.739], [4.604, 0.323, 21.709], [8.101, 4.315, 23.29], [-0.651, 0.355, 23.662], [6.328, 1.465, 20.148], [2.031, 1.506, 14.456], [-0.45, 3.143, 16.033], [0.831, 5.745, 17.696], [7.63, 2.116, 16.466], [1.352, 3.463, 14.842], [8.883, 0.534, 11.207], [2.596, 7.184, 16.225], [4.388, 6.656, 16.456], [4.521, 5.805, 18.074], [2.528, 5.655, 10.964], [-0.733, 8.227, 18.302], [0.168, 4.869, 12.088], [8.846, 0.957, 14.312], [4.663, 7.812, 19.334], [0.965, 9.417, 14.16], [0.2, 0.714, 14.251], [7.742, 4.372, 17.672], [3.936, 0.685, 14.601], [8.533, 4.36, 16.011], [2.494, 3.371, 16.432], [4.192, 3.448, 12.792], [6.447, 4.141, 19.76]]}, "run_times": ["melt and quench of 2 cells with the learned potential PET-MAD, 64 runs (166 atoms): 2,485 to 5,979 s each on 4 vCPUs (AMD EPYC, Intel Xeon).", "r²SCAN relaxation, 128 runs (166 atoms): 150 to 1,558 s each on 16 vCPUs (AMD EPYC, Intel Xeon).", "HSE06 single point, 4 runs (166 atoms): 434 to 637 s each on 16 vCPUs (AMD EPYC)."]}